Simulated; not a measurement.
{"formula": "Cr4SnTe8", "space_group": "R-3m", "property": "magnetocrystalline anisotropy and orbital moments", "method": {"name": "r²SCAN with spin–orbit coupling, in the projected form, by second variation, summed by tetrahedra, without the spins' canting", "program": "dft", "known_error": "On 20 ferromagnetic metals in our tests, given their measured structures and orders, it had the measured easy direction for 16 and the anisotropy constant within a factor of two for 10, but another order can reverse its sign. r²SCAN has no unique form for spins that can tilt. On 60 random magnets with small cells, in the DFT code but with smearing, older PAW data and coarser k-meshes, the spin–orbit part in its multicollinear form, which we trust less, differed from the projected form's by a median of 21%, and had the other sign for 6."}, "notes": ["These values belong to the calculated collinear order, which may well not be the real one, and another order would have others.", "The anisotropy is for 0 K, and includes the dipolar energy. We haven't tested the orbital moments against measurements.", "An element's sites are numbered as they come in the structure.", "The remaining notes are on the crystal's structure and ground state.", "r²SCAN+rVV10 can give a metal moments that are too large, or that the real one lacks, and can choose the wrong order."], "structure": {"cell": {"a": 7.747, "c": 21.558}, "sites": [["Cr", "3a", 0, 0, 0], ["Cr", "9e", 0.5, 0, 0], ["Sn", "3b", 0, 0, 0.5], ["Te", "6c", 0, 0, 0.259], ["Te", "18h", 0.1671, 0.8329, 0.5947]], "relaxed_in": "r²SCAN+rVV10", "starting_structure": "a calculated one from the Alexandria database"}, "values": {"anisotropy_constant_MJ_per_m3": -0.63, "anisotropy_energy_meV_per_magnetic_atom": -0.37, "easy_plane_at_right_angles_to": "c", "direction_is_clear_of_the_k_point_error": true, "field_that_turns_it_out_of_the_plane_T": 4.7, "spin_magnetisation_T": 0.34, "orbital_moments_μB": {"spins along c": {"Cr1": 0.023, "Cr2": 0.014, "Sn": 0.001, "Te1": 0.029, "Te2": 0.016}, "spins along a": {"Cr1": 0.012, "Cr2": 0.022, "Sn": 0.007, "Te1": 0.046, "Te2": 0.019}}}, "ground_state": {"method": "r²SCAN+rVV10", "program": "dft", "energy_above_hull_meV_per_atom": 56, "magnetic_order": "ferromagnetic"}, "notes_on_the_results": {"notes": ["Spin–orbit coupling is added to the collinear state by second variation. In r²SCAN the spin moments within atomic spheres are Cr1 3.15, Cr2 3.06, Te1 −0.23, Te2 −0.17 μB.", "The spins lie in the plane at right angles to c. Along c they cost 0.367 meV per magnetic atom more, so K = −0.63 MJ/m³, to within about 0.13 from the k-points and how they are summed.", "In meV per magnetic atom, the energy along a less that along c is made of −0.298 from spin–orbit coupling in second variation with smearing, −0.025 from removing the smearing and −0.044 from the dipolar fields between the atoms (without a sample's shape). Half the change in each element's spin–orbit energy is Cr +0.005, Sn −0.025, Te −0.252. That splits what two elements cause together equally between them, and would add up to the first part if second order were exact.", "Orbital moments are means over a site's atoms, projected on orthogonalised (Löwdin) atomic orbitals, in second variation, and positive where parallel to the atom's spin.", "As a magnet it has no easy axis, and so no magnetic hardness.", "The dipolar part is summed over the spin density of the run without spin–orbit coupling. It leaves out each atom's field on itself, taking an atom to be all the points that lie nearest to it. With touching spheres as the atoms, it would be −0.043 meV per magnetic atom, in place of −0.044.", "In its projected form, r²SCAN sees the spin density only along the direction that is being tested, so a tilt of the spins away from that direction has no exchange field. Symmetry lets the spins cant when they lie along some of these directions. The projected form leaves out the energy of that canting, which can exceed the whole anisotropy, and reverse its sign.", "The finest k-mesh has 2,700 points. The directions' energies are summed on it by tetrahedra, which have no smearing but converge more slowly with the k-mesh. The density, the spin and orbital moments and the elements' shares have a Gaussian smearing of 0.1 eV. The PAW data and the cutoff, of 528 eV, are the defaults of the DFT code."]}, "run_times": {"this_property": ["r²SCAN single point (13 atoms, 100 k-points, spin-polarised): 50 s on 4 vCPUs (Intel Xeon).", "NumPy and SciPy, dipolar sum over the spin density: 24 s on 4 vCPUs (Intel Xeon).", "r²SCAN single point with force-theorem magnetic anisotropy, continued from the converged state, 2 runs (13 atoms, 100 k-points, spin-polarised): 8.0 min (800-point k-mesh for the non-self-consistent bands) and 16 min (2,700-point k-mesh for the non-self-consistent bands) on 4 vCPUs (Intel Xeon).", "Together these used 1.7 vCPU-hours."]}}